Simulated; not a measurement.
{"formula": "PdTiF6", "space_group": "R-3", "property": "orbital make-up of the electronic states", "method": {"name": "r²SCAN, with Löwdin's projections of the states", "program": "our DFT code", "known_error": "In our tests on 61 crystals, our DFT code and VASP agreed within 0.05 eV on a centre and 1 point on a share nine times in ten, but another choice of orbitals often changes a share by 10 to 60% of itself, and typically moves a centre by 0.1 eV, or by 0.3 for an early metal's d and 0.7 for a metal's p."}, "notes": ["Our DFT code projects the states on free atoms' orbitals, made orthogonal by Löwdin's method, and our own script averages over energy, so counts and shares are approximate.", "A shell's centre is the mean energy of the middle 80% of its filled states, over all its element's atoms, and its marks are the means around their 10% and 90% points. Its count includes its share of the bonds, so a formally empty shell has one too.", "What a shell has below the lowest energy that is counted, as in the 2s bands of N, O and F, is left out, so its count can be short.", "Energies are from the valence-band top, and states are counted down to −12 eV. A shell may have gaps between its marks, so its centre is a mean and needn't be a level. Weight in a distant band can pull a mark far out, and the centre too.", "The shares of the highest filled and the lowest empty state are means over any states that are degenerate with them. Those within 0.3 eV can differ, since a flatter band nearby can outweigh that state.", "The rest of the states lies in shells that aren't named, such as most elements' outer s, or in no orbital, as between the atoms. Most metals' empty p shells aren't projected on, so their neighbours' counts and shares take in part of that weight.", "The remaining notes are on the crystal's structure and ground state.", "r²SCAN can choose the wrong magnetic order, or give one to a crystal that really has none."], "caution": "The crystal's structure or ground state is in some doubt; see the notes after the results.", "structure": {"cell": {"a": 5.152, "c": 14.113}, "sites": [["Pd", "3a", 0, 0, 0], ["Ti", "3b", 0, 0, 0.5], ["F", "18f", 0.0276, 0.3801, 0.2435]], "relaxed_in": "r²SCAN", "starting_structure": "a calculated one, made by putting other elements into a structure from the Materials Project or the Crystallography Open Database and relaxing it with the learned potential PET-OMat"}, "values": {"filled_shells": {"Pd 4d": {"electrons_per_atom": 8.2, "centre_eV": -1.32, "lower_mark_eV": -4.9, "upper_mark_eV": -0.2}, "Ti 3d": {"electrons_per_atom": 1.7, "centre_eV": -4.6, "lower_mark_eV": -5.7, "upper_mark_eV": -2.2}, "F 2p": {"electrons_per_atom": 5.5, "centre_eV": -3.54, "lower_mark_eV": -5.2, "upper_mark_eV": -2.0}}, "shares_within_0.3_eV_of_the_valence_band_top_percent": {"Pd 4d": 62, "F 2p": 32, "Ti 3d": 2, "the rest": 3}, "shares_within_0.3_eV_of_the_conduction_band_bottom_percent": {"Pd 4d": 69, "F 2p": 14, "Ti 3d": 12, "the rest": 4}, "shares_of_the_highest_filled_state_percent": {"Pd 4d": 57, "F 2p": 39, "Ti 3d": 1, "the rest": 3}, "shares_of_the_lowest_empty_state_percent": {"Pd 4d": 68, "Ti 3d": 16, "F 2p": 12, "the rest": 5}}, "ground_state": {"method": "r²SCAN", "program": "our DFT code", "energy_above_hull_meV_per_atom": 0, "magnetic_order": "antiferromagnetic"}, "notes_on_the_results": {"notes": ["The remaining notes are on the crystal's structure and ground state.", "Without a U, the gap in r²SCAN of a compound with moments on an open d shell can be several times too narrow."]}, "run_times": {"this_property": ["Our DFT code, r²SCAN single point with density of states (16 atoms, 108 k-points, 1,008-point k-mesh for the density of states, spin-polarised): 43 s on 16 vCPUs (AMD EPYC)."]}}